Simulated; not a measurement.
{"material": "amorphous Si₀.₇Ho₀.₃O₁.₈₅ on GaN", "family": "amorphous insulators on GaN and silicon carbide", "design": {"channel": "GaN", "host": "Si", "guest": "Ho", "share": 0.3, "nitrogen": 0}, "what": "one periodic stack of amorphous Si₀.₇Ho₀.₃O₁.₈₅ and GaN(0001), with two interfaces", "formula": "Ga120Ho12H18N120O83Si28", "method": "Quenched from the melt with the learned potential PET-MAD, and partly relaxed in r²SCAN (our DFT code) with the channel's inner planes held. The barriers use this stack's line-up, HSE06 edges for the channel, and dielectric-dependent PBE0 edges for the vibrating glass. The channel is two mirrored halves, whose backs are capped with hydrogen and face each other across a gap.", "check_against_measurements": {"summary": "Barriers for holes were compared with 18 photoemission values from three groups, mostly of simple oxides on GaN. A change of insulator within one group's values was 0.63 eV off, against 1.03 eV for predicting no change, but among the metal oxides alone it was hardly better than predicting no change. Barriers for electrons failed the same check (1.6 eV off, no better than no change), and oxynitrides, the interface's own dipole and the other properties are unchecked.", "properties": {"barrier for holes": {"bar": "missed, with an error in a change of 0.63 eV, where 0.5 was allowed and predicting no change gives 1.03", "least_change_taken_as_resolved": "0.65 eV"}}, "failed": {"barrier for electrons": "an error in a change of 1.63 eV, against a bar of 0.50 and 1.60 for predicting no change"}}, "known_limit": "Against 12 measured cases on GaN and SiC, ten of this method's conduction edges were within about 0.8 eV, as often high as low. MgO's was about 3 eV too low, and that of an oxide of Al and Ti 1.5 eV too high. So a change in the barrier for electrons between insulators was no better than predicting none. Where our DFT code holds a lanthanide's 4f shell in the core, it uses pslibrary's PAW files with an added f projector. That projector was set by agreement with VASP, so a repeat in VASP isn't wholly independent.", "caveats": ["The learned potential treated Ho as Y. DFT has Ho with its 4f shell in the core, so the edges leave out any 4f levels.", "By our own rule, a cell is partly crystallised if its cations' strongest Bragg peak is over half a perfect crystal's. Glassy ones have 0.15 to 0.4 of it, and some lie between.", "The hybrid's gaps of these glasses can miss those of real films by about 2 eV either way. Silica's is 9.9 eV against a measured 8.9 (Afanas'ev and Stesmans, 2000), and MgO's barriers on GaN are 2.3 eV for holes and 0.1 for electrons, against a measured 1.2 and 2.8 (Supardan and colleagues, 2019)."], "against_photoemission": "This very pair wasn't compared. In the check's SiO₂ on GaN, the barrier for holes is within 0.1 eV of the median of 2 series of measurements (whose values span 1.2 eV). This design may miss by another amount.", "quench_ps": 13.8, "partly_crystallised": false, "strongest_bragg_peak_of_the_cations": 0.195, "barriers_ev": {"electrons": 3.189, "holes": 1.685}, "r2scan_gap_at_one_k_point_ev": 2.045, "largest_force_left_ev_angstrom": 0.093, "structure_from_learned_potential": {"lattice_angstrom": [[9.567, 5.524, 0.0], [-9.567, 5.524, 0.0], [0.0, 0.0, 47.581]], "sites_fractional": [["Ga", 0.0044, 0.5012, 0.5901], ["Ga", 0.1685, 0.8345, 0.5904], ["Ga", 0.0024, 0.0092, 0.5894], ["Ga", 0.1735, 0.3394, 0.5901], ["Ga", 0.3318, 0.6718, 0.5898], ["Ga", 0.3298, 0.1608, 0.5893], ["Ga", 0.502, 0.5027, 0.5914], ["Ga", 0.6645, 0.8354, 0.5872], ["Ga", 0.5021, 0.0024, 0.5902], ["Ga", 0.6688, 0.3315, 0.5911], ["Ga", 0.8375, 0.671, 0.583], ["Ga", 0.8337, 0.1676, 0.5888], ["N", 0.1637, 0.6666, 0.5747], ["N", 0.334, 0.9972, 0.5756], ["N", 0.1702, 0.1722, 0.5756], ["N", 0.3404, 0.5075, 0.5766], ["N", 0.4982, 0.8365, 0.5754], ["N", 0.5008, 0.3337, 0.5786], ["N", 0.6682, 0.6665, 0.5755], ["N", 0.8324, 0.0005, 0.5753], ["N", 0.6689, 0.1695, 0.5757], ["N", 0.8343, 0.5005, 0.5774], ["N", 0.0028, 0.8409, 0.5766], ["N", 0.0033, 0.3349, 0.5765], ["Ga", 0.1666, 0.6667, 0.5349], ["Ga", 0.3337, 0.9991, 0.5352], ["Ga", 0.1675, 0.168, 0.535], ["Ga", 0.3343, 0.5014, 0.5356], ["Ga", 0.4985, 0.8338, 0.535], ["Ga", 0.4999, 0.3334, 0.5362], ["Ga", 0.665, 0.6662, 0.5343], ["Ga", 0.8334, 0.0003, 0.5347], ["Ga", 0.6665, 0.1663, 0.5351], ["Ga", 0.8336, 0.498, 0.5349], ["Ga", 0.0028, 0.8364, 0.5347], ["Ga", 0.001, 0.3336, 0.5354], ["N", 0.0, 0.5, 0.5216], ["N", 0.1667, 0.8333, 0.5216], ["N", 0.0, 0.0, 0.5216], ["N", 0.1667, 0.3333, 0.5216], ["N", 0.3333, 0.6667, 0.5216], ["N", 0.3333, 0.1667, 0.5216], ["N", 0.5, 0.5, 0.5216], ["N", 0.6667, 0.8333, 0.5216], ["N", 0.5, 0.0, 0.5216], ["N", 0.6667, 0.3333, 0.5216], ["N", 0.8333, 0.6667, 0.5216], ["N", 0.8333, 0.1667, 0.5216], ["Ga", 0.0, 0.5, 0.4805], ["Ga", 0.1667, 0.8333, 0.4805], ["Ga", 0.0, 0.0, 0.4805], ["Ga", 0.1667, 0.3333, 0.4805], ["Ga", 0.3333, 0.6667, 0.4805], ["Ga", 0.3333, 0.1667, 0.4805], ["Ga", 0.5, 0.5, 0.4805], ["Ga", 0.6667, 0.8333, 0.4805], ["Ga", 0.5, 0.0, 0.4805], ["Ga", 0.6667, 0.3333, 0.4805], ["Ga", 0.8333, 0.6667, 0.4805], ["Ga", 0.8333, 0.1667, 0.4805], ["N", 0.1667, 0.6667, 0.4671], ["N", 0.3333, 1.0, 0.4671], ["N", 0.1667, 0.1667, 0.4671], ["N", 0.3333, 0.5, 0.4671], ["N", 0.5, 0.8333, 0.4671], ["N", 0.5, 0.3333, 0.4671], ["N", 0.6667, 0.6667, 0.4671], ["N", 0.8333, 1.0, 0.4671], ["N", 0.6667, 0.1667, 0.4671], ["N", 0.8333, 0.5, 0.4671], ["N", 0.0, 0.8333, 0.4671], ["N", 1.0, 0.3333, 0.4671], ["Ga", 0.1667, 0.6667, 0.4259], ["Ga", 0.3333, 1.0, 0.4259], ["Ga", 0.1667, 0.1667, 0.4259], ["Ga", 0.3333, 0.5, 0.4259], ["Ga", 0.5, 0.8333, 0.4259], ["Ga", 0.5, 0.3333, 0.4259], ["Ga", 0.6667, 0.6667, 0.4259], ["Ga", 0.8333, 1.0, 0.4259], ["Ga", 0.6667, 0.1667, 0.4259], ["Ga", 0.8333, 0.5, 0.4259], ["Ga", 0.0, 0.8333, 0.4259], ["Ga", 1.0, 0.3333, 0.4259], ["N", 0.0, 0.5, 0.4125], ["N", 0.1667, 0.8333, 0.4125], ["N", 0.0, 0.0, 0.4125], ["N", 0.1667, 0.3333, 0.4125], ["N", 0.3333, 0.6667, 0.4125], ["N", 0.3333, 0.1667, 0.4125], ["N", 0.5, 0.5, 0.4125], ["N", 0.6667, 0.8333, 0.4125], ["N", 0.5, 0.0, 0.4125], ["N", 0.6667, 0.3333, 0.4125], ["N", 0.8333, 0.6667, 0.4125], ["N", 0.8333, 0.1667, 0.4125], ["Ga", 0.0, 0.5, 0.3713], ["Ga", 0.1667, 0.8333, 0.3713], ["Ga", 0.0, 0.0, 0.3713], ["Ga", 0.1667, 0.3333, 0.3713], ["Ga", 0.3333, 0.6667, 0.3713], ["Ga", 0.3333, 0.1667, 0.3713], ["Ga", 0.5, 0.5, 0.3713], ["Ga", 0.6667, 0.8333, 0.3713], ["Ga", 0.5, 0.0, 0.3713], ["Ga", 0.6667, 0.3333, 0.3713], ["Ga", 0.8333, 0.6667, 0.3713], ["Ga", 0.8333, 0.1667, 0.3713], ["N", 0.1667, 0.6667, 0.3579], ["N", 0.3333, 1.0, 0.3579], ["N", 0.1667, 0.1667, 0.3579], ["N", 0.3333, 0.5, 0.3579], ["N", 0.5, 0.8333, 0.3579], ["N", 0.5, 0.3333, 0.3579], ["N", 0.6667, 0.6667, 0.3579], ["N", 0.8333, 1.0, 0.3579], ["N", 0.6667, 0.1667, 0.3579], ["N", 0.8333, 0.5, 0.3579], ["N", 0.0, 0.8333, 0.3579], ["N", 1.0, 0.3333, 0.3579], ["H", 0.3333, 1.0, 0.3365], ["H", 0.1667, 0.1667, 0.3365], ["H", 0.3333, 0.5, 0.3365], ["H", 0.5, 0.8333, 0.3365], ["H", 0.6667, 0.6667, 0.3365], ["H", 0.6667, 0.1667, 0.3365], ["H", 0.8333, 0.5, 0.3365], ["H", 0.0, 0.8333, 0.3365], ["H", 1.0, 0.3333, 0.3365], ["Ga", 0.9994, 0.4978, 0.0009], ["Ga", 0.1666, 0.8346, 0.0019], ["Ga", 0.9978, 0.9946, 0.9988], ["Ga", 0.1689, 0.3338, 0.001], ["Ga", 0.3369, 0.6669, 0.0064], ["Ga", 0.3361, 0.164, 0.0027], ["Ga", 0.4991, 0.4928, 0.9977], ["Ga", 0.6631, 0.8221, 0.9982], ["Ga", 0.5012, 0.9992, 0.9998], ["Ga", 0.6703, 0.3342, 0.9984], ["Ga", 0.8365, 0.6669, 0.0009], ["Ga", 0.8398, 0.1666, 0.9971], ["N", 0.1675, 0.6655, 0.0134], ["N", 0.3351, 0.9979, 0.015], ["N", 0.1673, 0.1654, 0.0128], ["N", 0.3375, 0.5, 0.0135], ["N", 0.5026, 0.8342, 0.0137], ["N", 0.5033, 0.3308, 0.0137], ["N", 0.6641, 0.6565, 0.0137], ["N", 0.8291, 0.9958, 0.0118], ["N", 0.6716, 0.1659, 0.0113], ["N", 0.8356, 0.4986, 0.0137], ["N", 0.0026, 0.8346, 0.0149], ["N", 0.0003, 0.3319, 0.0141], ["Ga", 0.1654, 0.6664, 0.0554], ["Ga", 0.334, 0.9999, 0.0553], ["Ga", 0.166, 0.1656, 0.0543], ["Ga", 0.3346, 0.4985, 0.0552], ["Ga", 0.5026, 0.8354, 0.0551], ["Ga", 0.5016, 0.334, 0.0544], ["Ga", 0.666, 0.6649, 0.0542], ["Ga", 0.8326, 0.9997, 0.0533], ["Ga", 0.6684, 0.1674, 0.0533], ["Ga", 0.8329, 0.4997, 0.0545], ["Ga", 0.9998, 0.8339, 0.0551], ["Ga", 0.9991, 0.3324, 0.0546], ["N", 0.0, 0.5, 0.068], ["N", 0.1667, 0.8333, 0.068], ["N", 0.0, 0.0, 0.068], ["N", 0.1667, 0.3333, 0.068], ["N", 0.3333, 0.6667, 0.068], ["N", 0.3333, 0.1667, 0.068], ["N", 0.5, 0.5, 0.068], ["N", 0.6667, 0.8333, 0.068], ["N", 0.5, 0.0, 0.068], ["N", 0.6667, 0.3333, 0.068], ["N", 0.8333, 0.6667, 0.068], ["N", 0.8333, 0.1667, 0.068], ["Ga", 0.0, 0.5, 0.1092], ["Ga", 0.1667, 0.8333, 0.1092], ["Ga", 0.0, 0.0, 0.1092], ["Ga", 0.1667, 0.3333, 0.1092], ["Ga", 0.3333, 0.6667, 0.1092], ["Ga", 0.3333, 0.1667, 0.1092], ["Ga", 0.5, 0.5, 0.1092], ["Ga", 0.6667, 0.8333, 0.1092], ["Ga", 0.5, 0.0, 0.1092], ["Ga", 0.6667, 0.3333, 0.1092], ["Ga", 0.8333, 0.6667, 0.1092], ["Ga", 0.8333, 0.1667, 0.1092], ["N", 0.1667, 0.6667, 0.1226], ["N", 0.3333, 1.0, 0.1226], ["N", 0.1667, 0.1667, 0.1226], ["N", 0.3333, 0.5, 0.1226], ["N", 0.5, 0.8333, 0.1226], ["N", 0.5, 0.3333, 0.1226], ["N", 0.6667, 0.6667, 0.1226], ["N", 0.8333, 1.0, 0.1226], ["N", 0.6667, 0.1667, 0.1226], ["N", 0.8333, 0.5, 0.1226], ["N", 0.0, 0.8333, 0.1226], ["N", 1.0, 0.3333, 0.1226], ["Ga", 0.1667, 0.6667, 0.1638], ["Ga", 0.3333, 1.0, 0.1638], ["Ga", 0.1667, 0.1667, 0.1638], ["Ga", 0.3333, 0.5, 0.1638], ["Ga", 0.5, 0.8333, 0.1638], ["Ga", 0.5, 0.3333, 0.1638], ["Ga", 0.6667, 0.6667, 0.1638], ["Ga", 0.8333, 1.0, 0.1638], ["Ga", 0.6667, 0.1667, 0.1638], ["Ga", 0.8333, 0.5, 0.1638], ["Ga", 0.0, 0.8333, 0.1638], ["Ga", 1.0, 0.3333, 0.1638], ["N", 0.0, 0.5, 0.1772], ["N", 0.1667, 0.8333, 0.1772], ["N", 0.0, 0.0, 0.1772], ["N", 0.1667, 0.3333, 0.1772], ["N", 0.3333, 0.6667, 0.1772], ["N", 0.3333, 0.1667, 0.1772], ["N", 0.5, 0.5, 0.1772], ["N", 0.6667, 0.8333, 0.1772], ["N", 0.5, 0.0, 0.1772], ["N", 0.6667, 0.3333, 0.1772], ["N", 0.8333, 0.6667, 0.1772], ["N", 0.8333, 0.1667, 0.1772], ["Ga", 0.0, 0.5, 0.2183], ["Ga", 0.1667, 0.8333, 0.2183], ["Ga", 0.0, 0.0, 0.2183], ["Ga", 0.1667, 0.3333, 0.2183], ["Ga", 0.3333, 0.6667, 0.2183], ["Ga", 0.3333, 0.1667, 0.2183], ["Ga", 0.5, 0.5, 0.2183], ["Ga", 0.6667, 0.8333, 0.2183], ["Ga", 0.5, 0.0, 0.2183], ["Ga", 0.6667, 0.3333, 0.2183], ["Ga", 0.8333, 0.6667, 0.2183], ["Ga", 0.8333, 0.1667, 0.2183], ["N", 0.1667, 0.6667, 0.2318], ["N", 0.3333, 1.0, 0.2318], ["N", 0.1667, 0.1667, 0.2318], ["N", 0.3333, 0.5, 0.2318], ["N", 0.5, 0.8333, 0.2318], ["N", 0.5, 0.3333, 0.2318], ["N", 0.6667, 0.6667, 0.2318], ["N", 0.8333, 1.0, 0.2318], ["N", 0.6667, 0.1667, 0.2318], ["N", 0.8333, 0.5, 0.2318], ["N", 0.0, 0.8333, 0.2318], ["N", 1.0, 0.3333, 0.2318], ["H", 0.3333, 1.0, 0.2532], ["H", 0.1667, 0.1667, 0.2532], ["H", 0.3333, 0.5, 0.2532], ["H", 0.5, 0.8333, 0.2532], ["H", 0.6667, 0.6667, 0.2532], ["H", 0.6667, 0.1667, 0.2532], ["H", 0.8333, 0.5, 0.2532], ["H", 0.0, 0.8333, 0.2532], ["H", 1.0, 0.3333, 0.2532], ["O", 0.4122, 0.3533, 0.8048], ["O", 0.6176, 0.7537, 0.9633], ["O", 0.3019, 0.6888, 0.6267], ["O", 0.4702, 0.6733, 0.6678], ["Si", 0.4321, 0.6634, 0.8663], ["O", 0.4262, 0.7955, 0.8522], ["Si", 0.1957, 0.327, 0.6592], ["Si", 0.1572, 0.6684, 0.6394], ["O", 0.712, 0.0627, 0.7226], ["O", 0.8392, 0.8435, 0.8627], ["O", 0.4647, 0.9814, 0.9621], ["O", 0.8035, 0.48, 0.684], ["O", 0.8062, 0.9417, 0.9102], ["O", 0.967, 0.8646, 0.6876], ["Si", 0.8715, 0.0121, 0.7869], ["O", 0.0074, 0.3884, 0.865], ["Si", 0.3125, 0.127, 0.6573], ["Si", 0.1142, 0.9715, 0.7034], ["O", 0.5232, 0.0351, 0.6282], ["O", 0.7224, 0.7047, 0.6634], ["O", 0.2476, 0.2156, 0.921], ["O", 0.1174, 0.1074, 0.7154], ["O", 0.9804, 0.83, 0.906], ["Ho", 0.0374, 0.4139, 0.8178], ["Si", 0.3805, 0.2798, 0.942], ["O", 0.6275, 0.8288, 0.7561], ["O", 0.7953, 0.0974, 0.7954], ["Si", 0.7379, 0.8909, 0.8789], ["Ho", 0.6121, 0.4489, 0.6729], ["Si", 0.6627, 0.3141, 0.7531], ["O", 0.7397, 0.84, 0.7102], ["O", 0.1262, 0.7869, 0.6271], ["O", 0.2847, 0.2517, 0.666], ["Si", 0.6055, 0.1, 0.7062], ["O", 0.2151, 0.3753, 0.6272], ["O", 0.7551, 0.5447, 0.9194], ["Si", 0.6846, 0.7346, 0.7724], ["O", 0.0127, 0.4956, 0.9609], ["O", 0.0027, 0.0479, 0.6265], ["Ho", 0.1148, 0.2721, 0.7376], ["Si", 0.1135, 0.4816, 0.8902], ["O", 0.1607, 0.3587, 0.9632], ["O", 0.784, 0.2788, 0.8253], ["O", 0.4978, 0.5028, 0.7014], ["O", 0.0907, 0.6016, 0.9024], ["O", 0.9939, 0.3771, 0.7178], ["O", 0.8705, 0.6922, 0.964], ["O", 0.8182, 0.9781, 0.666], ["Ho", 0.0126, 0.1079, 0.9274], ["O", 0.6373, 0.1993, 0.777], ["O", 0.734, 0.0171, 0.8639], ["O", 0.2307, 0.9996, 0.679], ["O", 0.6856, 0.3199, 0.6301], ["Si", 0.4491, 0.9501, 0.8447], ["O", 0.4329, 0.4112, 0.9623], ["Ho", 0.0104, 0.682, 0.9323], ["O", 0.1115, 0.6386, 0.8167], ["Si", 0.4577, 0.4249, 0.7731], ["Si", 0.6883, 0.1492, 0.8041], ["O", 0.5478, 0.0184, 0.8172], ["O", 0.631, 0.811, 0.6243], ["O", 0.7354, 0.301, 0.9082], ["Si", 0.5987, 0.171, 0.6471], ["O", 0.0305, 0.0928, 0.7967], ["O", 0.3457, 0.2735, 0.8531], ["O", 0.4824, 0.2018, 0.6636], ["Si", 0.3543, 0.3979, 0.8331], ["O", 0.0228, 0.7579, 0.8533], ["O", 0.1008, 0.8696, 0.802], ["O", 0.5669, 0.3816, 0.7599], ["O", 0.6852, 0.1669, 0.6751], ["O", 0.2876, 0.9153, 0.8371], ["O", 0.1381, 0.8801, 0.7275], ["O", 0.6781, 0.3502, 0.9607], ["O", 0.0325, 0.3825, 0.7707], ["O", 0.5042, 0.3026, 0.9194], ["O", 0.118, 0.0197, 0.8655], ["O", 0.0841, 0.6235, 0.7442], ["Si", 0.9888, 0.8597, 0.8725], ["O", 0.7809, 0.8498, 0.7972], ["Ho", 0.9392, 0.4151, 0.6737], ["O", 0.0236, 0.5128, 0.629], ["O", 0.582, 0.7435, 0.884], ["Ho", 0.7594, 0.2188, 0.8707], ["Ho", 0.1875, 0.1004, 0.8216], ["O", 0.3444, 0.1374, 0.9625], ["Si", 0.9171, 0.1012, 0.6449], ["O", 0.8293, 0.4332, 0.7535], ["Ho", 0.3469, 0.1333, 0.8863], ["Si", 0.7364, 0.9405, 0.7339], ["Si", 0.1294, 0.7842, 0.8272], ["Ho", 0.2637, 0.7706, 0.71], ["O", 0.0259, 0.2332, 0.6654], ["O", 0.1958, 0.3555, 0.8255], ["O", 0.1407, 0.6486, 0.6733], ["Si", 0.679, 0.3807, 0.9275], ["O", 0.4475, 0.5591, 0.8438], ["O", 0.6167, 0.2357, 0.7229], ["O", 0.3167, 0.3689, 0.7556], ["O", 0.984, 0.9872, 0.9611], ["O", 0.2862, 0.0936, 0.6248], ["O", 0.5055, 0.0775, 0.8673], ["Si", 0.3295, 0.9804, 0.9497], ["Ho", 0.0043, 0.7536, 0.7616], ["Si", 0.4003, 0.5694, 0.6953], ["O", 0.7971, 0.7069, 0.7568], ["O", 0.0577, 0.3574, 0.9161], ["Si", 0.8182, 0.8486, 0.6815], ["O", 0.5458, 0.5912, 0.7807], ["O", 0.837, 0.1649, 0.6273], ["Si", 0.0284, 0.3641, 0.95], ["O", 0.8947, 0.2092, 0.9581], ["O", 0.3594, 0.6478, 0.7182], ["O", 0.2427, 0.4419, 0.6841], ["O", 0.8857, 0.0262, 0.7518], ["O", 0.3075, 0.977, 0.917], ["Ho", 0.7513, 0.7405, 0.9341], ["O", 0.4545, 0.9684, 0.7041], ["Si", 0.583, 0.6848, 0.6453], ["O", 0.1857, 0.848, 0.9629], ["O", 0.5407, 0.5327, 0.6304], ["O", 0.2844, 0.5565, 0.8825], ["Si", 0.9858, 0.4545, 0.7462]]}, "structure_after_r2scan": {"lattice_angstrom": [[9.567, 5.524, 0.0], [-9.567, 5.524, 0.0], [0.0, 0.0, 47.581]], "sites_fractional": [["Ga", 0.0024, 0.4991, 0.5908], ["Ga", 0.1657, 0.8327, 0.5906], ["Ga", 0.9998, 0.0081, 0.5897], ["Ga", 0.1717, 0.3372, 0.5892], ["Ga", 0.3297, 0.6702, 0.5901], ["Ga", 0.3263, 0.1593, 0.5902], ["Ga", 0.5002, 0.5015, 0.5917], ["Ga", 0.6639, 0.8346, 0.5873], ["Ga", 0.4994, 0.0017, 0.5905], ["Ga", 0.6654, 0.3296, 0.5916], ["Ga", 0.8353, 0.6695, 0.5835], ["Ga", 0.8305, 0.1648, 0.589], ["N", 0.1615, 0.6648, 0.575], ["N", 0.3314, 0.9965, 0.576], ["N", 0.1677, 0.1694, 0.5754], ["N", 0.3393, 0.5072, 0.5765], ["N", 0.4968, 0.8357, 0.5759], ["N", 0.4979, 0.3321, 0.5788], ["N", 0.6661, 0.665, 0.5755], ["N", 0.831, 0.9995, 0.575], ["N", 0.6665, 0.1684, 0.5759], ["N", 0.8324, 0.4987, 0.5778], ["N", 0.0007, 0.8396, 0.5768], ["N", 0.0006, 0.333, 0.5768], ["Ga", 0.1663, 0.6665, 0.5351], ["Ga", 0.3334, 0.9992, 0.5355], ["Ga", 0.1673, 0.1674, 0.5351], ["Ga", 0.3345, 0.5017, 0.5356], ["Ga", 0.4983, 0.8339, 0.5353], ["Ga", 0.4993, 0.333, 0.5365], ["Ga", 0.6649, 0.666, 0.5344], ["Ga", 0.8334, 0.0004, 0.5348], ["Ga", 0.6662, 0.1663, 0.5353], ["Ga", 0.8334, 0.4978, 0.5352], ["Ga", 0.0024, 0.8363, 0.5349], ["Ga", 0.0005, 0.3334, 0.5356], ["N", 0.0, 0.5, 0.5216], ["N", 0.1667, 0.8333, 0.5216], ["N", 0.0, 0.0, 0.5216], ["N", 0.1667, 0.3333, 0.5216], ["N", 0.3333, 0.6667, 0.5216], ["N", 0.3333, 0.1667, 0.5216], ["N", 0.5, 0.5, 0.5216], ["N", 0.6667, 0.8333, 0.5216], ["N", 0.5, 0.0, 0.5216], ["N", 0.6667, 0.3333, 0.5216], ["N", 0.8333, 0.6667, 0.5216], ["N", 0.8333, 0.1667, 0.5216], ["Ga", 0.0, 0.5, 0.4805], ["Ga", 0.1667, 0.8333, 0.4805], ["Ga", 0.0, 0.0, 0.4805], ["Ga", 0.1667, 0.3333, 0.4805], ["Ga", 0.3333, 0.6667, 0.4805], ["Ga", 0.3333, 0.1667, 0.4805], ["Ga", 0.5, 0.5, 0.4805], ["Ga", 0.6667, 0.8333, 0.4805], ["Ga", 0.5, 0.0, 0.4805], ["Ga", 0.6667, 0.3333, 0.4805], ["Ga", 0.8333, 0.6667, 0.4805], ["Ga", 0.8333, 0.1667, 0.4805], ["N", 0.1667, 0.6667, 0.4671], ["N", 0.3333, 1.0, 0.4671], ["N", 0.1667, 0.1667, 0.4671], ["N", 0.3333, 0.5, 0.4671], ["N", 0.5, 0.8333, 0.4671], ["N", 0.5, 0.3333, 0.4671], ["N", 0.6667, 0.6667, 0.4671], ["N", 0.8333, 1.0, 0.4671], ["N", 0.6667, 0.1667, 0.4671], ["N", 0.8333, 0.5, 0.4671], ["N", 0.0, 0.8333, 0.4671], ["N", 1.0, 0.3333, 0.4671], ["Ga", 0.1667, 0.6667, 0.4259], ["Ga", 0.3333, 1.0, 0.4259], ["Ga", 0.1667, 0.1667, 0.4259], ["Ga", 0.3333, 0.5, 0.4259], ["Ga", 0.5, 0.8333, 0.4259], ["Ga", 0.5, 0.3333, 0.4259], ["Ga", 0.6667, 0.6667, 0.4259], ["Ga", 0.8333, 1.0, 0.4259], ["Ga", 0.6667, 0.1667, 0.4259], ["Ga", 0.8333, 0.5, 0.4259], ["Ga", 0.0, 0.8333, 0.4259], ["Ga", 1.0, 0.3333, 0.4259], ["N", 0.0, 0.5, 0.4125], ["N", 0.1667, 0.8333, 0.4125], ["N", 0.0, 0.0, 0.4125], ["N", 0.1667, 0.3333, 0.4125], ["N", 0.3333, 0.6667, 0.4125], ["N", 0.3333, 0.1667, 0.4125], ["N", 0.5, 0.5, 0.4125], ["N", 0.6667, 0.8333, 0.4125], ["N", 0.5, 0.0, 0.4125], ["N", 0.6667, 0.3333, 0.4125], ["N", 0.8333, 0.6667, 0.4125], ["N", 0.8333, 0.1667, 0.4125], ["Ga", 0.0, 0.5, 0.3713], ["Ga", 0.1667, 0.8333, 0.3713], ["Ga", 0.0, 0.0, 0.3713], ["Ga", 0.1667, 0.3333, 0.3713], ["Ga", 0.3333, 0.6667, 0.3713], ["Ga", 0.3333, 0.1667, 0.3713], ["Ga", 0.5, 0.5, 0.3713], ["Ga", 0.6667, 0.8333, 0.3713], ["Ga", 0.5, 0.0, 0.3713], ["Ga", 0.6667, 0.3333, 0.3713], ["Ga", 0.8333, 0.6667, 0.3713], ["Ga", 0.8333, 0.1667, 0.3713], ["N", 0.1667, 0.6667, 0.3579], ["N", 0.3333, 1.0, 0.3579], ["N", 0.1667, 0.1667, 0.3579], ["N", 0.3333, 0.5, 0.3579], ["N", 0.5, 0.8333, 0.3579], ["N", 0.5, 0.3333, 0.3579], ["N", 0.6667, 0.6667, 0.3579], ["N", 0.8333, 1.0, 0.3579], ["N", 0.6667, 0.1667, 0.3579], ["N", 0.8333, 0.5, 0.3579], ["N", 0.0, 0.8333, 0.3579], ["N", 1.0, 0.3333, 0.3579], ["H", 0.3333, 1.0, 0.3365], ["H", 0.1667, 0.1667, 0.3365], ["H", 0.3333, 0.5, 0.3365], ["H", 0.5, 0.8333, 0.3365], ["H", 0.6667, 0.6667, 0.3365], ["H", 0.6667, 0.1667, 0.3365], ["H", 0.8333, 0.5, 0.3365], ["H", 0.0, 0.8333, 0.3365], ["H", 1.0, 0.3333, 0.3365], ["Ga", 0.0, 0.5001, 0.0011], ["Ga", 0.1679, 0.8358, 0.004], ["Ga", 0.9965, 0.9955, 0.9988], ["Ga", 0.1671, 0.3338, 0.0005], ["Ga", 0.3366, 0.6683, 0.0061], ["Ga", 0.3348, 0.1657, 0.0031], ["Ga", 0.4973, 0.4935, 0.9969], ["Ga", 0.6624, 0.8222, 0.9981], ["Ga", 0.5016, 0.002, 0.9994], ["Ga", 0.6687, 0.3365, 0.9978], ["Ga", 0.8378, 0.667, 0.9988], ["Ga", 0.8379, 0.1687, 0.9976], ["N", 0.1677, 0.666, 0.0143], ["N", 0.3371, 0.0012, 0.0155], ["N", 0.1657, 0.1658, 0.013], ["N", 0.3358, 0.5005, 0.0131], ["N", 0.5022, 0.8362, 0.0134], ["N", 0.5021, 0.3323, 0.0136], ["N", 0.6657, 0.6564, 0.013], ["N", 0.8281, 0.9972, 0.0119], ["N", 0.6707, 0.1688, 0.0113], ["N", 0.8351, 0.4998, 0.0132], ["N", 0.0008, 0.8345, 0.0146], ["N", 1.0, 0.3331, 0.0142], ["Ga", 0.1655, 0.6659, 0.0557], ["Ga", 0.3347, 0.0007, 0.0556], ["Ga", 0.1656, 0.1658, 0.0543], ["Ga", 0.3344, 0.4985, 0.0548], ["Ga", 0.5025, 0.8358, 0.0549], ["Ga", 0.5017, 0.3344, 0.0543], ["Ga", 0.6666, 0.6646, 0.0537], ["Ga", 0.8323, 0.9999, 0.0534], ["Ga", 0.6682, 0.168, 0.0533], ["Ga", 0.8327, 0.5002, 0.0541], ["Ga", 0.9986, 0.8334, 0.0549], ["Ga", 0.9991, 0.3326, 0.0546], ["N", 0.0, 0.5, 0.068], ["N", 0.1667, 0.8333, 0.068], ["N", 0.0, 0.0, 0.068], ["N", 0.1667, 0.3333, 0.068], ["N", 0.3333, 0.6667, 0.068], ["N", 0.3333, 0.1667, 0.068], ["N", 0.5, 0.5, 0.068], ["N", 0.6667, 0.8333, 0.068], ["N", 0.5, 0.0, 0.068], ["N", 0.6667, 0.3333, 0.068], ["N", 0.8333, 0.6667, 0.068], ["N", 0.8333, 0.1667, 0.068], ["Ga", 0.0, 0.5, 0.1092], ["Ga", 0.1667, 0.8333, 0.1092], ["Ga", 0.0, 0.0, 0.1092], ["Ga", 0.1667, 0.3333, 0.1092], ["Ga", 0.3333, 0.6667, 0.1092], ["Ga", 0.3333, 0.1667, 0.1092], ["Ga", 0.5, 0.5, 0.1092], ["Ga", 0.6667, 0.8333, 0.1092], ["Ga", 0.5, 0.0, 0.1092], ["Ga", 0.6667, 0.3333, 0.1092], ["Ga", 0.8333, 0.6667, 0.1092], ["Ga", 0.8333, 0.1667, 0.1092], ["N", 0.1667, 0.6667, 0.1226], ["N", 0.3333, 1.0, 0.1226], ["N", 0.1667, 0.1667, 0.1226], ["N", 0.3333, 0.5, 0.1226], ["N", 0.5, 0.8333, 0.1226], ["N", 0.5, 0.3333, 0.1226], ["N", 0.6667, 0.6667, 0.1226], ["N", 0.8333, 1.0, 0.1226], ["N", 0.6667, 0.1667, 0.1226], ["N", 0.8333, 0.5, 0.1226], ["N", 0.0, 0.8333, 0.1226], ["N", 1.0, 0.3333, 0.1226], ["Ga", 0.1667, 0.6667, 0.1638], ["Ga", 0.3333, 1.0, 0.1638], ["Ga", 0.1667, 0.1667, 0.1638], ["Ga", 0.3333, 0.5, 0.1638], ["Ga", 0.5, 0.8333, 0.1638], ["Ga", 0.5, 0.3333, 0.1638], ["Ga", 0.6667, 0.6667, 0.1638], ["Ga", 0.8333, 1.0, 0.1638], ["Ga", 0.6667, 0.1667, 0.1638], ["Ga", 0.8333, 0.5, 0.1638], ["Ga", 0.0, 0.8333, 0.1638], ["Ga", 1.0, 0.3333, 0.1638], ["N", 0.0, 0.5, 0.1772], ["N", 0.1667, 0.8333, 0.1772], ["N", 0.0, 0.0, 0.1772], ["N", 0.1667, 0.3333, 0.1772], ["N", 0.3333, 0.6667, 0.1772], ["N", 0.3333, 0.1667, 0.1772], ["N", 0.5, 0.5, 0.1772], ["N", 0.6667, 0.8333, 0.1772], ["N", 0.5, 0.0, 0.1772], ["N", 0.6667, 0.3333, 0.1772], ["N", 0.8333, 0.6667, 0.1772], ["N", 0.8333, 0.1667, 0.1772], ["Ga", 0.0, 0.5, 0.2183], ["Ga", 0.1667, 0.8333, 0.2183], ["Ga", 0.0, 0.0, 0.2183], ["Ga", 0.1667, 0.3333, 0.2183], ["Ga", 0.3333, 0.6667, 0.2183], ["Ga", 0.3333, 0.1667, 0.2183], ["Ga", 0.5, 0.5, 0.2183], ["Ga", 0.6667, 0.8333, 0.2183], ["Ga", 0.5, 0.0, 0.2183], ["Ga", 0.6667, 0.3333, 0.2183], ["Ga", 0.8333, 0.6667, 0.2183], ["Ga", 0.8333, 0.1667, 0.2183], ["N", 0.1667, 0.6667, 0.2318], ["N", 0.3333, 1.0, 0.2318], ["N", 0.1667, 0.1667, 0.2318], ["N", 0.3333, 0.5, 0.2318], ["N", 0.5, 0.8333, 0.2318], ["N", 0.5, 0.3333, 0.2318], ["N", 0.6667, 0.6667, 0.2318], ["N", 0.8333, 1.0, 0.2318], ["N", 0.6667, 0.1667, 0.2318], ["N", 0.8333, 0.5, 0.2318], ["N", 0.0, 0.8333, 0.2318], ["N", 1.0, 0.3333, 0.2318], ["H", 0.3333, 1.0, 0.2532], ["H", 0.1667, 0.1667, 0.2532], ["H", 0.3333, 0.5, 0.2532], ["H", 0.5, 0.8333, 0.2532], ["H", 0.6667, 0.6667, 0.2532], ["H", 0.6667, 0.1667, 0.2532], ["H", 0.8333, 0.5, 0.2532], ["H", 0.0, 0.8333, 0.2532], ["H", 1.0, 0.3333, 0.2532], ["O", 0.3991, 0.3496, 0.8083], ["O", 0.6122, 0.7486, 0.9638], ["O", 0.2988, 0.684, 0.6272], ["O", 0.4793, 0.6836, 0.6678], ["Si", 0.4193, 0.6678, 0.8682], ["O", 0.413, 0.7987, 0.8537], ["Si", 0.1904, 0.3282, 0.6581], ["Si", 0.1551, 0.6663, 0.6399], ["O", 0.6838, 0.0425, 0.7235], ["O", 0.82, 0.8508, 0.8633], ["O", 0.472, 0.9977, 0.9613], ["O", 0.803, 0.4675, 0.685], ["O", 0.7968, 0.9454, 0.9118], ["O", 0.9639, 0.8623, 0.6907], ["Si", 0.8622, 0.008, 0.787], ["O", 0.9932, 0.3971, 0.8656], ["Si", 0.3031, 0.128, 0.6587], ["Si", 0.1116, 0.9702, 0.7063], ["O", 0.5104, 0.0337, 0.6283], ["O", 0.7274, 0.7051, 0.6641], ["O", 0.2269, 0.2051, 0.9214], ["O", 0.1115, 0.1018, 0.7199], ["O", 0.9662, 0.8311, 0.9049], ["Ho", 0.0273, 0.4235, 0.8192], ["Si", 0.3611, 0.2708, 0.9421], ["O", 0.6205, 0.8135, 0.7577], ["O", 0.7772, 0.0765, 0.7998], ["Si", 0.722, 0.8976, 0.8811], ["Ho", 0.6175, 0.449, 0.6727], ["Si", 0.6495, 0.2997, 0.7538], ["O", 0.73, 0.831, 0.7112], ["O", 0.1243, 0.7844, 0.6273], ["O", 0.2665, 0.2452, 0.6683], ["Si", 0.5852, 0.0879, 0.7064], ["O", 0.2186, 0.3665, 0.6258], ["O", 0.69, 0.538, 0.9187], ["Si", 0.6864, 0.7251, 0.7733], ["O", 0.0193, 0.5044, 0.9618], ["O", 0.9949, 0.045, 0.6267], ["Ho", 0.096, 0.2489, 0.7457], ["Si", 0.0991, 0.4873, 0.891], ["O", 0.1449, 0.344, 0.9626], ["O", 0.7771, 0.2784, 0.8254], ["O", 0.4885, 0.4955, 0.6988], ["O", 0.0782, 0.6087, 0.9031], ["O", 0.9932, 0.3651, 0.7205], ["O", 0.8768, 0.692, 0.9615], ["O", 0.8228, 0.9814, 0.6685], ["Ho", 0.9967, 0.1131, 0.9291], ["O", 0.6325, 0.184, 0.7768], ["O", 0.7177, 0.026, 0.8672], ["O", 0.2237, 0.0015, 0.6808], ["O", 0.6753, 0.3167, 0.6307], ["Si", 0.4354, 0.9537, 0.847], ["O", 0.4148, 0.401, 0.9627], ["Ho", 0.0442, 0.7278, 0.932], ["O", 0.0926, 0.6491, 0.815], ["Si", 0.4501, 0.4162, 0.776], ["Si", 0.6796, 0.1433, 0.8055], ["O", 0.5345, 0.0232, 0.8197], ["O", 0.6435, 0.8146, 0.6247], ["O", 0.7305, 0.3225, 0.9078], ["Si", 0.5872, 0.1677, 0.6478], ["O", 0.0277, 0.1074, 0.7927], ["O", 0.3279, 0.2748, 0.8563], ["O", 0.474, 0.2047, 0.6643], ["Si", 0.3412, 0.4001, 0.8359], ["O", 0.0005, 0.7604, 0.8523], ["O", 0.1002, 0.8898, 0.8029], ["O", 0.5518, 0.3621, 0.7634], ["O", 0.6656, 0.1521, 0.6757], ["O", 0.272, 0.9158, 0.8406], ["O", 0.1356, 0.8757, 0.7298], ["O", 0.6679, 0.3602, 0.9604], ["O", 0.0144, 0.3762, 0.774], ["O", 0.48, 0.2791, 0.9201], ["O", 0.0994, 0.0221, 0.8644], ["O", 0.0725, 0.6131, 0.7451], ["Si", 0.9689, 0.8633, 0.8716], ["O", 0.7883, 0.8457, 0.797], ["Ho", 0.9543, 0.4209, 0.6763], ["O", 0.0219, 0.5092, 0.6299], ["O", 0.5673, 0.7507, 0.8861], ["Ho", 0.7436, 0.2279, 0.871], ["Ho", 0.175, 0.1136, 0.8216], ["O", 0.3293, 0.131, 0.963], ["Si", 0.9095, 0.0985, 0.6452], ["O", 0.8149, 0.4193, 0.7529], ["Ho", 0.3209, 0.1227, 0.8866], ["Si", 0.7181, 0.9276, 0.7345], ["Si", 0.1163, 0.7945, 0.8276], ["Ho", 0.2533, 0.7603, 0.7114], ["O", 0.019, 0.2405, 0.6636], ["O", 0.1828, 0.357, 0.8272], ["O", 0.1371, 0.649, 0.674], ["Si", 0.6561, 0.3843, 0.9271], ["O", 0.4349, 0.5622, 0.8459], ["O", 0.5969, 0.2225, 0.7237], ["O", 0.3072, 0.3625, 0.7592], ["O", 0.9775, 0.986, 0.9611], ["O", 0.2793, 0.0967, 0.626], ["O", 0.4896, 0.0811, 0.8697], ["Si", 0.3285, 0.9838, 0.9505], ["Ho", 0.0062, 0.7506, 0.7638], ["Si", 0.3973, 0.5701, 0.6934], ["O", 0.7983, 0.6978, 0.7573], ["O", 0.0465, 0.3624, 0.9163], ["Si", 0.8171, 0.8474, 0.6832], ["O", 0.5497, 0.5823, 0.7831], ["O", 0.8205, 0.1507, 0.6273], ["Si", 0.0205, 0.3673, 0.9503], ["O", 0.8831, 0.213, 0.9583], ["O", 0.3581, 0.6463, 0.7173], ["O", 0.2408, 0.4569, 0.6795], ["O", 0.8661, 0.0246, 0.7523], ["O", 0.2765, 0.9583, 0.9187], ["Ho", 0.7472, 0.7403, 0.9338], ["O", 0.4326, 0.9587, 0.7044], ["Si", 0.5896, 0.6873, 0.6456], ["O", 0.1971, 0.8482, 0.9658], ["O", 0.5448, 0.5349, 0.6306], ["O", 0.2703, 0.5608, 0.8839], ["Si", 0.9735, 0.4437, 0.7476]]}, "definitions": "The barrier for holes is the channel's valence edge less the insulator's, and that for electrons is the insulator's conduction edge less the channel's. By our own rule, the glass's valence edge passes over one filled level for every 20 anions, which in oxides usually puts it 0.2 to 0.7 eV under the highest, and with nitrogen can put it further. Its conduction edge passes over up to as many empty levels that are spread over fewer than ten atoms.", "run_times": ["r²SCAN and HSE06 on the channel's crystal in our DFT code (4 atoms): 11 s on 16 vCPUs (Intel Xeon).", "melt, quench and vibrations of the glass with PET-MAD, 6 runs (114 atoms): 1,840 to 2,635 s each on 4 vCPUs (AMD EPYC).", "r²SCAN relaxation of the glass in our DFT code, 6 runs (114 atoms): 258 to 457 s each on 16 vCPUs (Intel Xeon).", "levels of the glass in our DFT code, once with HSE06 and twice with dielectric-dependent PBE0, 6 runs (114 atoms): 359 to 662 s each on 16 vCPUs (Intel Xeon).", "melt and quench of the insulator on the channel with PET-MAD, 10 runs (291 atoms): 705 to 2,566 s each on 16 vCPUs (AMD EPYC, Intel Xeon).", "r²SCAN relaxation of the stack in our DFT code, 10 runs (381 atoms): 443 to 1,013 s each on 16 vCPUs (Intel Xeon)."]}